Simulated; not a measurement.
{"formula": "CdSe", "space_group": "P6_3mc", "property": "infrared spectrum", "method": {"name": "r²SCAN+rVV10, from the harmonic vibrations at Γ and the Born charges, with the response to a field in r²SCAN", "program": "dft", "known_error": "In our tests of r²SCAN on 200 measured infrared and Raman lines of 41 crystals, half of the frequencies were within 1.6% and nine in ten within 7%, soft ones worst, but no intensity was compared with a measurement."}, "notes": ["By symmetry, the optical modes are 2E2, seen in Raman spectra alone; A1 + E1, seen in both Raman and infrared spectra; and 2B1, seen in neither.", "The lines are at their harmonic, transverse frequencies. Stability away from Γ wasn't calculated. Intensities are areas, averaged over directions and for a mole of the formula as it's written. A relative one has the largest as 100, and is null where symmetry forbids the line. Brackets give the direction of the field that is absorbed. Only the main shares of the kinetic energy are given. A line with no motion named may still stretch bonds."], "caution": "The crystal's structure or ground state is in some doubt; see the notes after the results.", "structure": {"cell": {"a": 4.317, "c": 7.041}, "sites": [["Cd", "2b", "1/3", "2/3", 0], ["Se", "2b", "1/3", "2/3", 0.3759]], "relaxed_in": "r²SCAN+rVV10", "starting_structure": "a measured one from the Crystallography Open Database"}, "values": {"infrared_active_lines": 2, "strongest_line_cm-1": 169, "its_intensity_km_per_mol": 199, "total_intensity_km_per_mol": 308, "highest_polar_longitudinal_frequency_cm-1": 207, "lines": [{"frequency_cm-1": 32, "symmetry": "E2", "relative_intensity": null, "raman_active": true, "kinetic_energy": "Cd 65%, Se 35%"}, {"frequency_cm-1": 123, "symmetry": "B1", "relative_intensity": null, "raman_active": false, "kinetic_energy": "Cd 85%"}, {"frequency_cm-1": 165, "symmetry": "A1 (∥ c)", "relative_intensity": 54, "raman_active": true, "kinetic_energy": "Se 59%, Cd 41%", "motion": "stretches Cd–Se"}, {"frequency_cm-1": 169, "symmetry": "E1 (⊥ c)", "relative_intensity": 100, "raman_active": true, "kinetic_energy": "Se 59%, Cd 41%", "motion": "stretches Cd–Se"}, {"frequency_cm-1": 173, "symmetry": "E2", "relative_intensity": null, "raman_active": true, "kinetic_energy": "Se 65%, Cd 35%", "motion": "stretches Cd–Se"}, {"frequency_cm-1": 188, "symmetry": "B1", "relative_intensity": null, "raman_active": false, "kinetic_energy": "Se 85%"}]}, "measured": ["Measured: zone-centre LO phonon 218 cm⁻¹ (hexagonal, infrared lattice spectra).", "Measured: zone-centre LO phonon 210 cm⁻¹ (hexagonal, 298 K).", "Measured: zone-centre LO phonon 210 cm⁻¹ (bulk, Raman)."], "ground_state": {"method": "r²SCAN+rVV10", "program": "dft", "energy_above_hull_meV_per_atom": 0, "magnetic_order": "none"}, "notes_on_the_results": {"notes": ["The Born charges, as means over directions and each element's atoms, are 2.21 for Cd and −2.21 for Se.", "The remaining notes are on the crystal's structure and ground state.", "At its size, the gap in r²SCAN+rVV10 is typically 20 to 40% too narrow, by our tests, and can be under half the real one."]}, "run_times": {"this_property": ["r²SCAN+rVV10 finite-difference Γ-point phonons with their ground state (4 atoms, 245 k-points): 2.6 min on 16 vCPUs (Intel Xeon).", "r²SCAN DFPT permittivity and Born charges with their ground state (4 atoms, 245 k-points, 1,568-point k-mesh for the field's response in a reduced basis): 3.5 min on 4 vCPUs (Intel Xeon).", "Together these used 55 vCPU-minutes."]}}